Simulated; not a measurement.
{"formula": "Zr4NiPd", "space_group": "P4/mcc", "property": "Bader charges", "method": {"name": "r²SCAN, with Bader's analysis of the density", "program": "our DFT code", "known_error": "In our tests on over 100 crystals, our DFT code's and VASP's mean charges of an element differed by 0.01 e in the median, and by about 0.3 e at most, in perchlorates, where our DFT code's match a calculation with all the electrons."}, "notes": ["A Bader charge is not an oxidation state: in a salt it's usually smaller, and in an alloy it also counts how the atoms share the space.", "Our own script averages the atoms' charges, and gives any maximum of the density on a bond between two like atoms of a non-metal or metalloid to those atoms.", "Electrons between the atoms, as in an electride, count as an atom's unless the density has a maximum there."], "values": {"mean_charges_e": {"Zr": 0.78, "Ni": -1.62, "Pd": -1.51}, "mean_basin_volumes_Å3": {"Zr": 18.7, "Ni": 18.8, "Pd": 21.9}}, "structure": {"cell": {"a": 6.572, "c": 5.35}, "sites": [["Zr", "8m", 0.1532, 0.3306, 0], ["Ni", "2a", 0, 0, 0.25], ["Pd", "2c", 0.5, 0.5, 0.25]], "relaxed_in": "r²SCAN", "starting_structure": "a calculated one from the Alexandria database"}, "ground_state": {"method": "r²SCAN", "program": "our DFT code", "energy_above_hull_meV_per_atom": 5, "magnetic_order": "none"}, "run_times": {"this_property": ["Our DFT code, r²SCAN single point with Bader charges (12 atoms, 384 k-points): 65 s on 4 vCPUs (Intel Xeon)."]}}